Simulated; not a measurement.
{"step": "Ru(tmm)(CO)3* → Ru(CO)3* + tmm*", "covered_by": "CO*, 15 in the cell, or 8.9 a nm²", "abbreviations": {"tmm": "trimethylenemethane, C4H6"}, "face": "Ru(10-15)", "about": "Part of a network of reactions for the thermal atomic layer deposition of Ru on itself. The slab was cut from the crystal at rev-vdW-DF2's lattice (a = 2.711, c = 4.276 Å), and is 7.2 Å thick, with its lowest 50% of atoms held. It has narrow (0001) terraces, between steps of both close-packed sorts. In rev-vdW-DF2's tests of this slab with Cl, CO and an adatom, a finer k-mesh than the energies' moved an energy of adsorption by up to 0.01 eV (0.6%), a wider cell (where the site was the same) by 0.01 eV (0.6%), and more held layers by 0.13 eV (7.0%), where the percentages are of those energies' mean size.", "method": "Plane-wave PAW DFT in our DFT code. rev-vdW-DF2 made the structures and vibrations, from starts that learned potentials proposed, and r²SCAN+rVV10, optB88-vdW and RPBE are single points on those structures. optB88-vdW is close kin to rev-vdW-DF2, so their agreement shows little. RPBE has no dispersion, so it binds large fragments too weakly, to the slab and to each other. A star marks what is adsorbed. Energies are electronic, with no zero-point energy unless they say so. PET-MAD ran with D3 dispersion. The slab is Ru100, with its lowest 50 atoms held, in a cell of 1.69 nm² by 25 Å, with a dipole correction. Its k-mesh is 2×2 shifted for structures and 2×2 shifted for energies, which are extrapolated from a Gaussian smearing of 0.2 eV. Each energy had a search for lower electronic states. rev-vdW-DF2's also tested for a magnet, and the other methods have spin only where it found one. In a bond or a structure the slab's atoms are marked (s) and the layer's (l), and z is from the slab's highest atom under the layer alone. Atoms count as bonded within 1.22 times the sum of their covalent radii plus 0.1 Å, and hollows of different stacking aren't told apart. Wavenumbers are with the slab held still, so by the reduced mass the stretch of a bond to one of its atoms is too low, by up to about half where that atom is much the lighter. The layer is held still too, so the stretch of a heavy atom's bond to one of its light atoms can be several times too low. The layer's copies are spectators, and whatever the equation names is added to them. Every structure has that same count, which stay whole on the slab but are arranged anew, and its energy is taken against the layer alone, as its own search arranged it, which needn't be the lowest way. What is added can squeeze the spectators into the rest of a small cell, which can cost more than on a wide face at this coverage. Only a metal atom that is added, bare or in a complex, may bond to spectators, and not if one of its ligands is their like. Any other bond to one counts as another species, and so as another step. Whether such a layer would form, or last at a process's temperature, isn't tested here. Each reactant and product is at its lowest found, in a cell of its own with the whole layer. But Ru(tmm)(CO)3* was sought by landing the free molecule, so a lower form may lie behind a barrier. A path may pass through such a form, and the values still count from the given one.", "the_layer_alone_in_rev-vdW-DF2": {"copies_by_their_bonds": {"C to 2 Ru": 7, "C to 1 Ru": 3, "C to 3 Ru": 3, "C to 4 Ru; O to 1 Ru": 1, "C to 3 Ru; O to 1 Ru": 1}}, "search": "The learned potential PET-MAD began 32 scans, tried tops in 80 further arrangements of the spectators, and refined the lowest. Another search began from a low pose of Ru(tmm)(CO)3* that DFT had relaxed. DFT tried only the lowest few paths, and a lower one may exist. Moves between sites, of the spectators too, are taken to be faster than the step.", "known_errors": ["Against 15 barriers of small molecules on Ru, Rh, Ir and NiAl, derived from measurements (three are those of functionals that match molecular beams, one of them RPBE), the mean absolute error was 0.41 eV (46% of the mean size) in rev-vdW-DF2, 0.50 (55%) in r²SCAN+rVV10, 0.35 (39%) in optB88-vdW and 0.16 (18%) in RPBE. On average rev-vdW-DF2 put the 7 from the gas 0.56 eV (77%) too low, the 5 splittings on the surface 0.29 eV (31%) too low and the 3 recombinations 0.28 eV (22%) too high. In rev-vdW-DF2, 29 differences between them of over 0.2 eV (0.87 on average) were 58% off, and 86% had the right sign. So rev-vdW-DF2 missed our pass mark (0.2 eV and 25%, with differences under 50% off and 85% right in sign). RPBE met it. Trends between faces are barely tested. No measured case had a halogen, a precursor or a large ligand, or was on Mo or a silicide.", "In all 26 whole reactions that were checked against tabulated enthalpies (of metal halides, carbonyls and RuO₄), all four methods put the way from the gaseous precursor to the film too far uphill, by a mean 1.6 to 1.9 eV a molecule (47% to 57% of the mean size). Their spread doesn't show this error, and how it's shared among the steps is unknown.", "That check is of clean faces. Among spectators only two values were checked, water's binding among O on Ru and CO's barrier to burning among O on Rh (with 0.44 of a layer, against the measured 0.5), and the mean absolute error was 0.18 eV (20% of the mean size) in rev-vdW-DF2, 0.33 (37%) in r²SCAN+rVV10, 0.18 (21%) in optB88-vdW and 0.27 (30%) in RPBE. These are too few for a pass.", "A lower arrangement may exist. A fragment that is no step's reactant has seldom had such a start.", "Of 161 random states and tops on covered faces, a search twice as long from another seed found one lower by over 0.1 eV for 29 (18%), by 1.12 eV at most, and only a higher one for 25. It found one for 1 of the 2 that had none.", "In 14 random cases with no spin in the narrower cells, VASP's r²SCAN+rVV10 gave the saddles' heights over their two ends within 0.008 eV of this program's on average (1.0% of their mean size), and 0.04 eV at worst."], "outcome": "The top is a saddle that was converged on DFT's forces, with a negative curvature along its mode. DFT relaxations from its two sides gave the structures before and after it. Those could stop at 0.05 eV/Å, so either may be a shelf and no true minimum.", "top_above_the_reactants_eV": {"covered": {"rev-vdW-DF2": 0.76, "r²SCAN+rVV10": 0.84, "optB88-vdW": 0.69, "RPBE": 0.61, "range": "0.23 eV, 32% of their mean size (0.15 eV without RPBE)"}, "clean": {"rev-vdW-DF2": 0.25, "r²SCAN+rVV10": 0.26, "optB88-vdW": 0.34, "RPBE": 0.19}}, "top_above_the_free_molecule_eV": {"covered": {"r²SCAN+rVV10": -2.81, "optB88-vdW": -1.83, "RPBE": 2.02, "signs": "differ, but only by RPBE's"}, "clean": {"rev-vdW-DF2": -4.52, "r²SCAN+rVV10": -5.17, "optB88-vdW": -4.24, "RPBE": -2.05}}, "rise_of_the_top_from_the_clean_face_eV": {"r²SCAN+rVV10": 2.36, "optB88-vdW": 2.42, "RPBE": 4.07, "signs": "agree"}, "entrance": "PET-MAD pressed the molecule through the layer onto the slab and lifted it off in several ways, and DFT relaxed only the highest point of the lowest one or two, with the height of its centre held and springs that keep its bonds from stretching far, which can raise it. A point whose layer then moved by over 0.8 Å is passed over, so the easiest way in may be lower. It lay 3.6 Å from the slab, and at 0.02 eV against the free molecule in rev-vdW-DF2. So no clear barrier over the gas was seen, but the potential may hide one further in. The layer moved by up to 0.3 Å in that relaxation, so a point further in may lie higher.", "rates": {"about": "By transition-state theory, at kT/h over the highest in free energy of the top and the two sides, with no tunnelling, diffusion or count of equivalent paths. Where two fragments meet, a constant is per site, and is to be multiplied by both coverages. The adsorbate's atoms vibrate harmonically on a rigid slab, with imaginary modes and those under 50 cm⁻¹ raised to that, which understates the entropy of what is loosely bound. They leave out the layer's own vibrations and the entropy of its arrangements. The products apart have no energy here, so no rise to them is counted.", "°C": [200, 300, 400], "forward": {"rev-vdW-DF2_zero_point_change_to_the_top_eV": -0.04, "rev-vdW-DF2_prefactor_over_the_top_at_300_°C_per_s": "1.5e+13", "log10_rate_constant_per_s": {"rev-vdW-DF2": [5.5, 6.9, 7.8], "r²SCAN+rVV10": [4.6, 6.1, 7.2], "optB88-vdW": [6.1, 7.4, 8.3], "RPBE": [7.0, 8.2, 8.9], "range": [2.4, 2.1, 1.7], "range_without_RPBE": [1.5, 1.3, 1.1]}}, "from_the_gas": {"about": "Of an ideal gas that is trapped at every collision, and then either leaves or takes this step, on 15 sites a nm². It assumes a free way to where the path begins, which may be a ready hole in the layer, so the real chance may be orders of magnitude lower.", "collisions_per_site_and_s_at_10_Pa": [5200.0, 4700.0, 4400.0], "log10_chance_per_collision_if_the_way_in_is_free": {"rev-vdW-DF2": [0.0, 0.0, 0.0], "r²SCAN+rVV10": [0.0, 0.0, 0.0], "optB88-vdW": [0.0, 0.0, 0.0], "RPBE": [-28.8, -24.9, -22.2], "range": [28.8, 24.9, 22.2], "range_without_RPBE": [0.0, 0.0, 0.0]}}}, "in_rev-vdW-DF2": {"apart": {"Ru(tmm)(CO)3*": "Ru to 5 Ru; C to 1 Ru (×4); C to 2 Ru; O to 1 Ru"}, "along_the_path": {"before": {"eV_against_the_top_on_the_structures_mesh": -0.75, "parting_Ru1–C2_Å": 2.23, "bonded": "Ru to 5 Ru; C to 1 Ru (×4); C to 2 Ru; O to 1 Ru"}, "top": {"eV_against_the_top_on_the_structures_mesh": 0.0, "parting_Ru1–C2_Å": 3.4, "bonded": "Ru to 5 Ru; C to 1 Ru (×3); C to 2 Ru; O to 1 Ru"}, "after": {"eV_against_the_top_on_the_structures_mesh": -0.36, "parting_Ru1–C2_Å": 4.02, "bonded": "Ru to 5 Ru; C to 1 Ru (×5); C to 3 Ru; O to 1 Ru"}}, "at_the_top": {"bonds_to_the_slab_Å": {"Ru1–Ru(s)": [2.65, 2.66, 2.69, 2.75, 2.88], "C6–Ru(s)": [2.12], "C9–Ru(s)": [2.18], "C12–Ru(s)": [2.08], "C16–Ru(s)": [2.12, 2.29], "O17–Ru(s)": [2.18]}, "own_bonds_Å": {"C2–C5": 1.38, "C5–C6": 1.47, "C5–C9": 1.45, "Ru1–C12": 2.05, "C12–O13": 1.18, "Ru1–C14": 1.91, "C14–O15": 1.15, "Ru1–C16": 1.95, "C16–O17": 1.24}, "bader_charge_e": -0.57, "bader_charges_e": {"Ru1": 0.43, "C2": -0.03, "C5": -0.04, "C6": -0.17, "C9": -0.16, "C12": 0.74, "O13": -1.06, "C14": 0.97, "O15": -1.07, "C16": 0.48, "O17": -1.07}, "work_function_eV": {"the_layer_alone": 6.63, "with_it": 6.17}, "wavenumbers_cm-1": "52 80 95 108 112 112 130 146 159 170 229 234 312 317 341 375 389 395 400 406 438 449 458 468 488 531 580 608 658 732 878 909 958 991 1001 1010 1087 1312 1363 1413 1443 1481 1502 1814 2006 2986 3066 3068 3089 3174 3175", "to_the_nearest_spectators_Å": ["H11–O(l) 1.95", "H11–O(l) 2.39", "H8–O(l) 2.46"], "structure_Å": "Ru1 0.00 0.00 0.66; C2 2.08 -1.54 2.87; H3 1.45 -0.76 3.28; H4 1.83 -2.58 3.10; C5 3.24 -1.21 2.19; C6 4.21 -2.27 1.88; H7 3.98 -3.19 2.42; H8 5.26 -1.96 2.01; C9 3.51 0.18 1.87; H10 2.90 0.90 2.41; H11 4.55 0.48 1.83; C12 0.74 1.57 1.74; O13 0.81 1.96 2.85; C14 -0.80 -0.47 2.33; O15 -1.20 -0.77 3.37; C16 0.33 -1.90 0.39; O17 0.35 -2.97 1.00; Ru(s) -0.49 1.10 -1.70; Ru(s) 0.83 -1.34 -1.59; Ru(s) -1.78 -1.21 -0.91; Ru(s) 1.43 2.13 -0.14; Ru(s) 2.76 -0.23 -0.13; Ru(s) 4.00 -2.66 -0.19; Ru(s) -0.51 -3.58 -0.91; O(l) 6.17 0.06 0.82; O(l) 4.70 2.67 0.89; O(l) 7.41 -2.35 0.90"}}, "notes": ["The clean face's top is no saddle.", "In RPBE the reactant lies above the free molecule at this structure, so barriers and rates from that state mean little there."], "doubts": ["Some of these results are doubtful; see the notes after them."], "notes_on_the_results": {"doubts": ["In rev-vdW-DF2 1 of 5 starts of Ru(tmm)(CO)3* didn't stay as they were. The lowest of those became Ru(tmm)(CO)2* + CO*, 0.77 eV above the given state, which may be short-lived.", "On PET-MAD 10 of 64 starts of Ru(tmm)(CO)3* on the clean face broke up, so it may split as it lands. Its state is only the lowest that stayed whole.", "On a rigid slab the saddle has no imaginary mode, so its lowest one is left out of the rates."]}, "run_times": ["a search for a fragment's layers with the learned potential PET-MAD (170 atoms): 7,143 s on 16 vCPUs (AMD EPYC).", "anneals by molecular dynamics, and relaxations with a learned potential, and not DFT (130 atoms): 87 s on one shared H100.", "relaxations with a learned potential, and not DFT (130 atoms): 2 s on one shared H100.", "rev-vdW-DF2 relaxation of a slab in our DFT code, 4 runs (130 atoms): 490 to 1,223 s each on 16 vCPUs (Intel Xeon).", "rev-vdW-DF2 single point on a slab in our DFT code, with a search for lower electronic states, 3 runs (130 to 147 atoms): 95 to 964 s each on 16 vCPUs (AMD EPYC, Intel Xeon).", "a search for a fragment's poses with the learned potential PET-MAD (117 atoms): 899 s on 16 vCPUs (AMD EPYC).", "a search for a step's saddles with the learned potential PET-MAD, 3 runs (117 to 147 atoms): 1,375 to 3,520 s each on 16 vCPUs (AMD EPYC, Intel Xeon).", "a search for a fragment's poses among spectators with the learned potential PET-MAD (147 atoms): 1,918 s on 16 vCPUs (AMD EPYC).", "rev-vdW-DF2 search for a saddle and its ends in our DFT code, with the learned potential PET-MAD choosing the steps, 3 runs (147 atoms): 2,250 to 9,439 s each on 16 vCPUs (AMD EPYC, Intel Xeon).", "r²SCAN+rVV10 single point on a slab in our DFT code, with a search for lower electronic states, 2 runs (130 to 147 atoms): 284 to 406 s each on 16 vCPUs (AMD EPYC, Intel Xeon).", "optB88-vdW single point on a slab in our DFT code, with a search for lower electronic states, 2 runs (130 to 147 atoms): 94 to 315 s each on 16 vCPUs (AMD EPYC, Intel Xeon).", "RPBE single point on a slab in our DFT code, with a search for lower electronic states, 2 runs (130 to 147 atoms): 64 to 126 s each on 16 vCPUs (AMD EPYC, Intel Xeon).", "rev-vdW-DF2 relaxation of a held top in our DFT code, with the learned potential PET-MAD choosing the steps (147 atoms): 245 s on 16 vCPUs (AMD EPYC).", "rev-vdW-DF2 force constants of an adsorbate by finite differences in our DFT code, 3 runs (147 atoms): 1,422 to 2,438 s each on 16 vCPUs (AMD EPYC, Intel Xeon)."]}